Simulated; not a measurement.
{"formula": "C16H12Cu2HgI4N2S", "space_group": "C2/c", "property": "effective masses", "method": {"name": "r²SCAN+rVV10 without spin–orbit coupling or phonons, as the bare bands' conductivity masses, averaged over each edge's carriers at 300 K", "program": "The DFT code and BoltzTraP2 26.3.1", "known_error": "We have no test on bands as narrow as its holes', whose masses depend strongly on the functional, and whose real carriers often hop as small polarons, while in our tests the electrons' masses of 12 semiconductors were 8% off HSE06's."}, "notes": ["A carrier's mass is the harmonic mean over directions.", "The distance to the next band is the least at one k-point, among the states within 0.1 eV of the edge.", "A density-of-states mass gives the effective density of states at 300 K, and can lie under the conductivity mass where a band isn't parabolic.", "Spin–orbit coupling on its heavy atoms can change the masses markedly.", "Coordinates of k are in the reciprocal axes of the conventional cell.", "The remaining notes are on the crystal's structure and ground state.", "r²SCAN binds monovalent Cu in halides too weakly against divalent Cu and the metal, by 0.3 to 0.5 eV for each Cu atom in our tests against measurement. So it makes the real CuCl, CuBr and CuI unstable, and halides with less Cu too stable.", "r²SCAN+rVV10 puts Cu's and Ag's filled d levels too high, so such a compound's gap is typically 0.6 to 1.1 eV too narrow, and can close."], "caution": "Some of these results are doubtful; see the notes after them.", "values": {"electron_mass_mₑ": 0.67, "electron_masses_by_direction_mₑ": {"at 12° from the normal to the ab plane": 0.49, "along b": 0.63, "at 12° from a": 1.1}, "electron_density_of_states_mass_mₑ": 0.64, "effective_density_of_conduction_states_at_300_K_per_cm3": 1.3e+19, "conduction_bottom_at": "Γ", "distance_to_the_next_conduction_band_eV": 0.17, "hole_mass_mₑ": 21, "hole_masses_by_direction_mₑ": {"at 13° from the normal to the ab plane": 13, "at 13° from a": 24, "along b": 42}, "hole_density_of_states_mass_mₑ": 11, "effective_density_of_valence_states_at_300_K_per_cm3": 9.4e+20, "valence_top_at": "zone-boundary point k = (0.5, 0.5, −0.5)", "distance_to_the_next_valence_band_eV": 0.0}, "structure": {"cell": {"a": 9.789, "b": 14.061, "c": 16.13, "beta": 95.59}, "sites": [["N", "8f", 0.23, 0.2276, 0.3105], ["H", "8f", 0.0619, 0.1817, 0.0915], ["H", "8f", 0.0763, 0.0022, 0.8437], ["H", "8f", 0.1, 0.0125, 0.1958], ["H", "8f", 0.1374, 0.1127, 0.963], ["H", "8f", 0.1412, 0.3791, 0.5033], ["H", "8f", 0.2178, 0.4419, 0.3727], ["Cu", "8f", 0.1948, 0.2088, 0.7774], ["Hg", "4e", 0, 0.5392, 0.25], ["C", "8f", 0.0128, 0.1539, 0.4563], ["C", "8f", 0.023, 0.0375, 0.6681], ["C", "8f", 0.0288, 0.1161, 0.9711], ["C", "8f", 0.0676, 0.0811, 0.5909], ["C", "8f", 0.1528, 0.1552, 0.4447], ["C", "8f", 0.1953, 0.1938, 0.3704], ["C", "8f", 0.207, 0.0844, 0.5791], ["C", "8f", 0.2507, 0.1198, 0.5062], ["S", "4e", 0, 0.8742, 0.25], ["I", "8f", 0.1248, 0.3434, 0.8783], ["I", "8f", 0.1297, 0.4104, 0.1445]], "relaxed_in": "r²SCAN+rVV10", "starting_structure": "a measured one from the Crystallography Open Database"}, "ground_state": {"method": "r²SCAN+rVV10", "program": "dft", "energy_above_hull_meV_per_atom": 214, "magnetic_order": "none"}, "notes_on_the_results": {"notes": ["HSE06 puts the valence top at Γ, so the holes' masses may differ from these.", "With spin–orbit coupling the valence top is at Γ, so the holes' masses may differ from these."]}, "run_times": {"this_property": ["r²SCAN+rVV10 single point with band energies, 6 runs (76 atoms, 12 k-points): from 44 s (bands at 18 k-points) to 4.1 min (bands at 320 k-points) on 16 vCPUs (Intel Xeon), summing to 15 min.", "BoltzTraP2, band interpolation and Boltzmann transport (76 atoms, 10 bands, 338 irreducible k-points): 10 s on 4 vCPUs (AMD EPYC).", "Together these used 3.9 vCPU-hours."]}}